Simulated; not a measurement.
{"formula": "C8H24FeN2Se10Sn4", "space_group": "I-4", "property": "relaxed structure and formation energy", "method": {"name": "r²SCAN+rVV10", "program": "dft", "known_error": "On molecular and organic crystals with hydrogen in our tests, none with a Hubbard U, it put 14 formation energies 0.1 eV per atom below their measured enthalpies, and made volumes 5% too small, on average. Its competing phases and elements may have used any of our builds. Put on one zero, their energies agreed within 0.13 meV per atom in nine of ten, but about one magnetic run in fifty ended in another state."}, "notes": ["The values with spin–orbit coupling rest on a further run, with no atom moved and the spins started along c. All the others leave it out.", "The hull is built from a list of measured and predicted phases of these elements, in the same method. Most of those were relaxed by a learned potential and then loosely by DFT, which in a few left the potential's cell as it was.", "In our tests the cohesive energies of 22 transition metals missed by 0.4 eV per atom on average, and a compound carries its elements' errors in proportion.", "The formation energy leaves out zero-point energy, which matters with so much hydrogen.", "An organic compound can lie far above the hull and still keep, since its bonds change only over high barriers.", "The groups are judged by their atoms' distances, and leave out bonds to metals.", "A label such as N1 counts that element's sites, in the structure's order.", "Our list of phases has no other structure of this formula, so none was compared.", "Without a U, the gap in r²SCAN+rVV10 of a compound with moments on an open d shell can be several times too narrow.", "r²SCAN+rVV10 can choose the wrong magnetic order, or give one to a crystal that really has none."], "caution": "Some of these results are doubtful; see the notes after them.", "values": {"formation_energy_eV_per_atom": -0.238, "energy_above_hull_meV_per_atom": 79, "cohesive_energy_eV_per_atom": 3.77, "band_gap_eV": 0.66, "gap_is_direct": false, "least_direct_gap_eV": 0.75, "density_g_per_cm3": 3.3, "volume_Å3_per_atom": 15.09, "magnetic_order": "ferromagnetic", "kind_of_order_is_decided_in_this_method": false, "net_moment_μB_per_formula_unit": 4.0, "formation_energy_with_spin_orbit_eV_per_atom": -0.237, "band_gap_with_spin_orbit_eV": 0.66, "covalent_groups_of_non_metals_per_formula_unit": {"C4H12N": 2}, "dimensions_of_bonding": 3, "is_polar": false, "nearest_neighbours_Å": {"H–C": 1.09, "N–C": 1.49, "Fe–Se": 2.42, "Sn–Se": 2.49}, "neighbours": {"N1 and N2": "4 C at 1.49 Å", "H1, H2, H3, H4, H5 and H6": "1 C at 1.09 Å", "Fe": "4 Se at 2.42 Å [FeSe₄ tetrahedron, angles 103 to 125°]", "Sn": "4 Se at 2.49 to 2.57 Å [SnSe₄ tetrahedron, angles 101 to 112°]", "C1 and C2": "3 H at 1.09 Å and 1 N at 1.49 Å", "Se1 and Se2": "2 Sn at 2.54 to 2.57 Å (104 to 105° apart)", "Se3": "1 Fe at 2.42 Å and 1 Sn at 2.49 Å (Fe–Se–Sn 107°)"}, "shortest_distances_of_other_pairs_Å": {"Fe–Sn": 3.95}, "lowest_mixture_of_other_formulas": [{"formula": "CH4", "space_group": "I-43m", "share_of_atoms": 0.434, "formation_energy_eV_per_atom": -0.258, "structure_is_from": "the Materials Project"}, {"formula": "SnSe2", "space_group": "P-3m1", "share_of_atoms": 0.245, "formation_energy_eV_per_atom": -0.443, "structure_is_from": "the Materials Project"}, {"formula": "NH4FeSe2", "space_group": "C2/m", "share_of_atoms": 0.163, "formation_energy_eV_per_atom": -0.411, "structure_is_from": "our own calculations"}, {"formula": "NH3", "space_group": "P2_13", "share_of_atoms": 0.082, "formation_energy_eV_per_atom": -0.365, "structure_is_from": "the Materials Project"}, {"formula": "C", "share_of_atoms": 0.076}], "energy_above_that_mixture_meV_per_atom": 79}, "structure": {"cell": {"a": 9.816, "c": 15.344}, "sites": [["N", "2a", 0, 0, 0], ["N", "2c", 0, 0.5, 0.25], ["H", "8g", 0.0226, 0.15, 0.0963], ["H", "8g", 0.0557, 0.3624, 0.1519], ["H", "8g", 0.0527, 0.7066, 0.2354], ["H", "8g", 0.0649, 0.1384, 0.9029], ["H", "8g", 0.0944, 0.378, 0.3454], ["H", "8g", 0.1021, 0.8118, 0.0143], ["Fe", "2b", 0, 0, 0.5], ["Sn", "8g", 0.0793, 0.3097, 0.6563], ["C", "8g", 0.0324, 0.6194, 0.1934], ["C", "8g", 0.0593, 0.8906, 0.0562], ["Se", "4f", 0, 0.5, 0.5538], ["Se", "8g", 0.1153, 0.7811, 0.7489], ["Se", "8g", 0.118, 0.8165, 0.4266]], "relaxed_in": "r²SCAN+rVV10", "before_relaxation": {"source": "a measured one from the Crystallography Open Database", "space_group": "I-4", "cell": {"a": 9.879, "c": 15.345}, "sites": [["N", "2a", 0, 0, 0], ["N", "2c", 0, 0.5, 0.25], ["H", "8g", 0.0081, 0.1467, 0.0911], ["H", "8g", 0.0428, 0.3647, 0.1576], ["H", "8g", 0.0556, 0.6913, 0.2292], ["H", "8g", 0.0687, 0.13, 0.9089], ["H", "8g", 0.0912, 0.3904, 0.342], ["H", "8g", 0.0994, 0.8241, 0.0184], ["Fe", "2b", 0, 0, 0.5], ["Sn", "8g", 0.0783, 0.3113, 0.6566], ["C", "8g", 0.033, 0.614, 0.1939], ["C", "8g", 0.061, 0.893, 0.055], ["Se", "4f", 0, 0.5, 0.5549], ["Se", "8g", 0.116, 0.7769, 0.7481], ["Se", "8g", 0.1241, 0.8166, 0.4259]]}}, "measured": ["Measured at 193 K: a = 9.879 Å and c = 15.345 Å (Inorganic Chemistry, 2009; COD 4301512). The relaxed volume is 1.3% smaller. In the measured cell, the relaxed fractional coordinates put every atom but H within 0.07 Å of its measured place, and every H within 0.19 Å. A measured place of H is often rough, above all where it was found with X-rays, which hardly see H and put it too near the atom that it is bonded to."], "notes_on_the_results": {"notes": ["DFT reaches this structure both by itself and after a learned potential has taken the relaxation's first steps. No distortion of lower symmetry was looked for, except any that an order of spins or orbitals brings, so the crystal may be unstable against one.", "Another state ties with parallel spins, which are shown by convention.", "Through its 4 Se, Fe shares corners with 4 Sn. Through its 4 Se, Sn shares corners with 1 Fe and 3 Sn (Sn–Se–Sn 104 to 105°). That count leaves out N and C.", "The formation energy is relative to N₂ molecules, H₂ molecules, ferromagnetic bcc Fe, grey Sn, graphite and trigonal Se.", "The relaxed crystal is itself among the listed phases, one from the Materials Project, and the Materials Project or the COD lists a sample in its space group.", "The magnetic order is undecided, since the lowest states are too close to rank with confidence. The spins lie 9.8 Å or more apart and hardly couple, so they would be paramagnetic at all but the lowest temperatures.", "The band gap is indirect, from the zone-boundary point k = (0.5, 0.5, 0) to Γ. Both edges of the gap belong to the minority spin. The least direct gap within one spin lies at Γ. Here k is in the reciprocal axes of the conventional cell."]}, "run_times": {"relaxation_and_ground_state": ["The learned potential PET-OMat, first guess at the structure, which DFT may not use (49 atoms): 17 s on 4 vCPUs (AMD EPYC).", "r²SCAN+rVV10 single point, 12 runs: from 13 s (49 atoms, 16 k-points, light settings) to 44 s (49 atoms, 4×4×4 k-mesh, spin-polarised) on 16 vCPUs (AMD EPYC), summing to 5.2 min.", "r²SCAN+rVV10 relaxation, 8 runs (spin-polarised): from 34 s (49 atoms, 16 k-points, 6 steps) to 96 s (49 atoms, 3×3×3 k-mesh, 8 steps) on 16 vCPUs (AMD EPYC), summing to 8.0 min.", "r²SCAN+rVV10 single point with band energies, 3 runs (49 atoms, spin-polarised): from 28 s (16 k-points, bands at 14 k-points) to 1.7 min (4×4×4 k-mesh, bands at 53 k-points) on 16 vCPUs (AMD EPYC), summing to 3.3 min.", "r²SCAN+rVV10+SOC single point with band energies (49 atoms, 16 k-points, bands at 14 k-points): 68 s on 16 vCPUs (AMD EPYC).", "r²SCAN+rVV10 single point (49 atoms, 4×4×4 k-mesh, spin-polarised): 3.0 min on 16 vCPUs (AMD EPYC).", "Together these used 5.5 vCPU-hours."]}}